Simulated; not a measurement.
{"formula": "ScAlF6", "space_group": "R-3", "property": "spin–orbit splittings at the band edges", "method": {"name": "r²SCAN with spin–orbit coupling", "program": "dft", "known_error": "In our tests on 11 semiconductors with no atom heavier than tellurium, r²SCAN's split-off energies were typically 5% under the measured ones (in Carrier and Wei, arXiv:cond-mat/0403409), while its gaps are usually too narrow, and its spin splittings have had only one test against measurement (Sakano et al., arXiv:1205.3005)."}, "notes": ["The bands, and so the gap, were made self-consistent with spin–orbit coupling, with no atom moved.", "The crystal has an inversion, which with time reversal keeps every level twofold, so no band's spins are split.", "The remaining notes are on the crystal's structure and ground state.", "The gap of a halide in r²SCAN is typically 25 to 35% too narrow, by our tests."], "structure": {"cell": {"a": 5.223, "c": 13.234}, "sites": [["Sc", "3a", 0, 0, 0], ["Al", "3b", 0, 0, 0.5], ["F", "18f", 0.0817, 0.3138, 0.5787]], "relaxed_in": "r²SCAN", "starting_structure": "a calculated one from the Open Quantum Materials Database"}, "values": {"r²SCAN_gap_without_the_coupling_eV": 7.52, "r²SCAN_gap_with_the_coupling_eV": 7.5, "valence_top_at": "Γ", "conduction_bottom_at": "Γ", "valence_spin_splitting_meV": 0, "valence_spin_splitting_coefficient_α_eV_Å": 0, "conduction_spin_splitting_meV": 0, "conduction_spin_splitting_coefficient_α_eV_Å": 0}, "ground_state": {"method": "r²SCAN", "program": "dft", "energy_above_hull_meV_per_atom": 0, "magnetic_order": "none"}, "notes_on_the_results": {"notes": ["Without the coupling, the valence edge at Γ has three levels within 178 meV. With it, the second pair of levels there lies 21 meV lower than the first, and the third 191 meV lower. The closest fit to one threefold level has a split-off energy of 34 meV. That doesn't count as a value, since unrelated levels can fit so small an energy by chance.", "Without the coupling, the conduction edge at Γ has three levels within 20 meV. With it, the second pair of levels there lies 9.7 meV higher than the first, and the third 36 meV higher. The closest fit to one threefold level has a split-off energy of 25 meV, with the reverse of the coupling's sign in p orbitals. That doesn't count as a value, since unrelated levels can fit so small an energy by chance."]}, "run_times": {"this_property": ["r²SCAN+SOC single point with band energies (8 atoms, 98 k-points, with a search for the band edges over many further k-points): 6 s on 16 vCPUs (AMD EPYC)."]}}